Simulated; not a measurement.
{"formula": "NbCo8", "space_group": "I4/mmm", "property": "electric field gradients and quadrupole couplings", "method": {"name": "r²SCAN", "program": "dft", "known_error": "In our tests on 74 crystals, none a known magnet or with a U, 83 quadrupole couplings lay typically 10% from the measured ones, but small ones can be far off, and in four salts with nearly degenerate d orbitals Fe's Mössbauer splittings were mostly 1.6 to 3 times too large."}, "notes": ["The gradients are for atoms at rest. Vzz is the tensor's principal value of largest size. A coupling is the size of eQVzz/h, for the isotope's tabulated quadrupole moment Q (Stone, IAEA, INDC(NDS)-0833, 2021). A site's number counts its element's sites in the structure's order.", "The gradients are those of the magnetic state, whose order, uneven filling of the orbitals or slight distortion can give a site a gradient or an asymmetry that the structure's symmetry forbids. Where it makes a site's atoms differ, the largest is given. An NQR line leaves out the hyperfine field of that order, which would split it.", "The remaining notes are on the crystal's structure and ground state.", "r²SCAN puts the magnetic metals Cr, Fe and Co too low in energy beside many of their compounds, so one that has been made can seem unstable, most of all where that element is among its competing phases.", "r²SCAN can give a metal moments that are too large, or that the real one lacks, and can choose the wrong order."], "caution": "Some of these results are doubtful; see the notes after them.", "structure": {"cell": {"a": 7.587, "c": 3.585}, "sites": [["Nb", "2a", 0, 0, 0], ["Co", "8h", 0.3255, 0.3255, 0], ["Co", "8i", 0.3418, 0, 0]], "relaxed_in": "r²SCAN", "starting_structure": "a calculated one from the Alexandria database"}, "values": {"sites": {"Nb": {"Vzz_1e21_V_per_m2": -2.64, "asymmetry": 0.0, "Vzz_axis": "along c", "isotope": "93Nb", "quadrupole_coupling_size_MHz": 20.5, "highest_NQR_line_MHz": 3.41}, "Co1": {"Vzz_1e21_V_per_m2": 1.15, "asymmetry": 0.12, "isotope": "59Co", "quadrupole_coupling_size_MHz": 11.7, "highest_NQR_line_MHz": 2.5}, "Co2": {"Vzz_1e21_V_per_m2": 0.56, "asymmetry": 0.8, "isotope": "59Co", "quadrupole_coupling_size_MHz": 5.65, "highest_NQR_line_MHz": 1.13}}}, "ground_state": {"method": "r²SCAN", "program": "dft", "energy_above_hull_meV_per_atom": 89, "magnetic_order": "ferrimagnetic"}, "notes_on_the_results": {"notes": ["By Löwdin's projections, Nb's d orbitals hold 4.56 electrons, and dxy + dx²−y² − (dxz + dyz)/2 − dz² is −0.05, with z along the axis of Vzz. These counts move charge from anions to cations, so they compare only between sites with like neighbours, and to about 0.03 electron. A positive imbalance makes Vzz more positive, but uneven p orbitals, which aren't counted, often outweigh it.", "At Co1 and Co2, a coarser mesh of k-points may change the gradient by up to a quarter, or by 0.04 × 10²¹ V/m² where it is small."]}, "run_times": {"this_property": ["r²SCAN single point with electric field gradients, 2 runs (9 atoms, spin-polarised): 35 s (2,187 k-points) and 80 s (3,993 k-points) on 16 vCPUs (AMD EPYC).", "r²SCAN single point (9 atoms, 1,029 k-points, spin-polarised): 2.7 min on 4 vCPUs (Intel Xeon).", "Together these used 41 vCPU-minutes."]}}